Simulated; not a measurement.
{"formula": "ZnGa2S4", "space_group": "I-4", "property": "orbital make-up of the electronic states", "method": {"name": "r²SCAN, with Löwdin's projections of the states", "program": "our DFT code", "known_error": "In our tests on 61 crystals, our DFT code and VASP agreed within 0.05 eV on a centre and 1 point on a share nine times in ten, but another choice of orbitals often changes a share by 10 to 60% of itself, and typically moves a centre by 0.1 eV, or by 0.3 for an early metal's d and 0.7 for a metal's p."}, "notes": ["Our DFT code projects the states on free atoms' orbitals, made orthogonal by Löwdin's method, and our own script averages over energy, so counts and shares are approximate.", "A shell's centre is the mean energy of the middle 80% of its filled states, over all its element's atoms, and its marks are the means around their 10% and 90% points. Its count includes its share of the bonds, so a formally empty shell has one too.", "In our tests against measurement (in arXiv:1505.05245 and arXiv:2007.11150), r²SCAN put the d states of Zn and Cd 1.6 to 3.2 eV too high.", "Energies are from the valence-band top, and states are counted down to −17 eV. A shell may have gaps between its marks, so its centre is a mean and needn't be a level. Weight in a distant band can pull a mark far out, and the centre too.", "The shares of the highest filled and the lowest empty state are means over any states that are degenerate with them. Those within 0.3 eV can differ, since a flatter band nearby can outweigh that state.", "The remaining notes are on the crystal's structure and ground state.", "The gap in r²SCAN is typically 20 to 30% too narrow, by our tests."], "caution": "Some of these results are doubtful; see the notes after them.", "values": {"filled_shells": {"Zn 3d": {"electrons_per_atom": 10.0, "centre_eV": -5.98, "lower_mark_eV": -6.4, "upper_mark_eV": -5.1}, "Ga 4s": {"electrons_per_atom": 1.0, "centre_eV": -7.42, "lower_mark_eV": -13.2, "upper_mark_eV": -4.1}, "Ga 4p": {"electrons_per_atom": 1.7, "centre_eV": null, "lower_mark_eV": null, "upper_mark_eV": -1.6}, "S 3p": {"electrons_per_atom": 4.7, "centre_eV": -2.28, "lower_mark_eV": -5.5, "upper_mark_eV": -0.5}}, "shares_within_0.3_eV_of_the_valence_band_top_percent": {"S 3p": 93, "Zn 3d": 2, "Ga 4p": 1, "the rest": 3}, "shares_within_0.3_eV_of_the_conduction_band_bottom_percent": {"Ga 4s": 33, "S 3p": 21, "Ga 4p": 2, "the rest": 45}, "shares_of_the_highest_filled_state_percent": {"S 3p": 94, "Zn 3d": 2, "Ga 4p": 1, "the rest": 3}, "shares_of_the_lowest_empty_state_percent": {"Ga 4s": 34, "S 3p": 17, "the rest": 49}}, "structure": {"cell": {"a": 5.312, "c": 10.394}, "sites": [["Zn", "2a", 0, 0, 0], ["Ga", "2b", 0, 0, 0.5], ["Ga", "2c", 0, 0.5, 0.25], ["S", "8g", 0.241, 0.2503, 0.6301]], "relaxed_in": "r²SCAN", "starting_structure": "a calculated one from the Materials Project"}, "ground_state": {"method": "r²SCAN", "program": "our DFT code", "energy_above_hull_meV_per_atom": 0, "magnetic_order": "none"}, "notes_on_the_results": {"notes": ["Part of Ga 4p lies far down, among the s bands, which pull its lower mark down to −12.6 eV, and can pull its centre too, which comes out at −5.96 eV, so neither is given as a value.", "The rest of the states lies in shells that aren't named, such as most elements' outer s, or in no orbital, as between the atoms. At the conduction-band bottom it is so large that the named shells are a poor description. Most metals' empty p shells aren't projected on, so their neighbours' counts and shares take in part of that weight."]}, "run_times": {"this_property": ["Our DFT code, r²SCAN single point with density of states (7 atoms, 6×6×6 k-mesh, 12×12×12 k-mesh for the density of states): 12 s on 16 vCPUs (AMD EPYC)."]}}